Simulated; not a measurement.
{"formula": "KGa3", "space_group": "I-4m2", "property": "elastic stiffness", "method": {"name": "r²SCAN, from the stresses under strains of about 1% with the atoms relaxed, at 0 K", "program": "dft", "known_error": "In our tests of r²SCAN on semiconductors and insulators without moments, the bulk modulus was typically 6% from the measured one (167 crystals), and the shear modulus 4%, mostly too high (57)."}, "notes": ["The constants are the independent ones, in Voigt's notation, with x along a and y in the plane of a and b.", "The first three moduli are a polycrystal's, as Hill's means of Reuss's and Voigt's bounds, and they give the sound speeds and the Debye temperature. The hydrostatic bulk modulus is a single crystal's, in the limit of zero pressure. The minimum conductivity is Cahill's estimate of what vibrations alone would carry in the same solid fully disordered, at high temperature, and isn't the crystal's.", "An elastically stable crystal can still have unstable vibrations."], "caution": "The crystal's structure or ground state is in some doubt; see the notes after the results.", "structure": {"cell": {"a": 6.232, "c": 14.716}, "sites": [["K", "2a", 0, 0, 0], ["K", "4f", 0, 0.5, 0.1264], ["Ga", "2b", 0, 0, 0.5], ["Ga", "8i", 0.2058, 0, 0.2219], ["Ga", "8i", 0.3061, 0, 0.3923]], "relaxed_in": "r²SCAN", "starting_structure": "a measured one from the Crystallography Open Database"}, "values": {"bulk_modulus_GPa": 39.4, "shear_modulus_GPa": 25.1, "young_modulus_GPa": 62.2, "poisson_ratio": 0.24, "elastically_stable": true, "elastic_constants_GPa": {"C11": 89.6, "C12": 7.9, "C13": 17.3, "C33": 90.7, "C44": 26.0, "C66": 10.9}, "density_g_per_cm3": 4.33, "hydrostatic_bulk_modulus_GPa": 39.3, "bulk_modulus_bounds_GPa": [39.3, 39.4], "shear_modulus_bounds_GPa": [22.6, 27.7], "universal_anisotropy_index": 1.2, "bulk_over_shear_modulus": 1.57, "young_moduli_along_x_y_z_GPa": [86.1, 86.1, 84.6], "linear_compressibilities_along_x_y_z_per_TPa": [8.9, 8.9, 7.63], "longitudinal_sound_speed_km_per_s": 4.1, "transverse_sound_speed_km_per_s": 2.41, "mean_sound_speed_km_per_s": 2.67, "debye_temperature_K": 276, "minimum_lattice_thermal_conductivity_W_per_m_K": 0.6}, "ground_state": {"method": "r²SCAN", "program": "dft", "energy_above_hull_meV_per_atom": 0, "magnetic_order": "none"}, "notes_on_the_results": {"notes": ["The remaining notes are on the crystal's structure and ground state.", "In r²SCAN, a gap as narrow as this crystal's is often half the real one, or less."]}, "run_times": {"this_property": ["r²SCAN relaxation in a fixed cell for the elastic constants (12 atoms, 200 k-points, 5 steps): 4 s on one H100 GPU.", "r²SCAN relaxation in a fixed cell for the elastic constants, 4 runs (12 atoms, 200 k-points): from 63 s (4 steps) to 1.9 min (5 steps) on 4 vCPUs, summing to 5.5 min.", "Together these used 22 vCPU-minutes and 4 s of an H100."]}}